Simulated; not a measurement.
{"material": "amorphous SiO₂/largely crystalline HfO₂ with an oxide layer of 75% Lu and 25% Sn", "family": "dipole layers between amorphous silica and largely crystalline hafnia", "design": {"dopant": "Sn", "codopant": "Lu", "share": 75}, "added_cations_1e14_per_cm2": {"Lu": 5.44, "Sn": 1.81}, "method": "Learned potentials made this structure. NEP89 quenched the two films, and PET-MAD relaxed them, and then, with every mass set to 25 u, melted the middle of the stack at 5000 K, held it at 3200 K for 4.5 ps, cooled it to 1400 K in 9 ps and then to 100 K, and relaxed it. r²SCAN at 500 eV (PAW, Γ point, dipole correction) then relaxed it for up to 12 steps, towards 0.12 eV/Å. Atoms tagged 0 stayed where the potentials put them, and those tagged 2 moved as one body. The undoped stacks' and crystalline oxides' values were calculated beforehand in the DFT code, with the same PAW files. A threshold shift is the vacuum step of a blank, which is the same stack with a layer of HfO₂, less this stack's.", "check_against_measurements": "This method missed its check: for six elements, differences between mean shifts were 0.32 V off, where 0.25 was allowed and predicting no change gives 0.44. That supports a large change's direction, and not its size. The other quantities are unchecked. No measured shift was compared for Lu. No measured shift was compared for Sn.", "limits": "There is no silicon channel, gate metal or fixed charge, and the layer was put at the interface by hand. The potentials have no explicit long-range electrostatics. PET-MAD's energies favour large dipoles more than r²SCAN's do, so it probably exaggerates differences between layers. The slab's free faces can set its gap. The melt's height is fixed by an assumed volume for each oxide, which the added thickness mostly repeats.", "note": "This is one small glass. Its step scatters from glass to glass by 0.6 to 1.2 V, depending on the layer, so only the mean of many is a prediction. A state's shares are as the DFT code divides it among the atoms, and another division would give other shares.", "zero_of_the_shifts": "The blank only adds HfO₂ to HfO₂, which should shift nothing, yet its vacuum step lies 0.26 ± 0.05 V from that of the stack with no layer, for an unknown cause. So the zero of these shifts is unsure by about that much, and those from the blank were mostly more negative than the measured ones.", "threshold_shift_of_all_cells_V": {"mean": -0.332, "standard_error": 0.072, "cells": 120, "mean_from_the_stack_with_no_layer": -0.061}, "r2SCAN": {"vacuum_step_hafnia_less_silica_eV": -0.274, "slab_gap_eV": 3.4, "highest_filled_state_shares": {"O": 0.95, "Si": 0.0, "Hf": 0.05, "Lu": 0.0, "Sn": 0.0}, "lowest_empty_state_shares": {"O": 0.58, "Si": 0.03, "Hf": 0.16, "Lu": 0.05, "Sn": 0.19}, "threshold_shift_V": -1.22, "largest_force_left_eV_per_angstrom": 0.381, "dopants": {"Lu": {"effective_coordination_number": 5.26, "oxygen_bond_angstrom": 2.21, "share_of_its_oxygens_on_Si": 0.52, "share_of_its_oxygens_on_Hf": 0.55}, "Sn": {"effective_coordination_number": 4.92, "oxygen_bond_angstrom": 2.009, "share_of_its_oxygens_on_Si": 0.1, "share_of_its_oxygens_on_Hf": 0.7}}, "Si_O_Si_bridges": 41, "oxygens_on_one_Si": 14, "O_O_bonds": 0}, "HSE06_on_that_structure": {"vacuum_step_hafnia_less_silica_eV": -0.311, "slab_gap_eV": 4.434}, "structure_from_the_learned_potentials": {"cell_angstrom": [10.5, 10.5, 29.0], "elements": "O Si Si O O Si Si O O Si O O Si O O O O O Si O O O O O O O O O Si O O Si O O O Si Si O O O Si O O O Si O O Si O O Si Si Si O Si O O O O Si O O Si Si Si O Si Si O O O O Hf Hf O Hf Hf O O O Hf Hf O O O O O O O O O O Hf O O O Hf Hf Hf O O O O O O Hf O Hf O O O O O O O O O Hf Hf Hf O O O Hf O O O Hf O O Hf Hf Hf O O Hf O O Hf O O Hf O Hf O O Lu Lu O O Lu Sn O O Lu O Sn O Lu O O O Lu O O", "tags": "100010111110100100110000101010101110111100001000010111000110101000100110121112112212122212122221121221112221121211222221211111121211212222111122111111111111111111111", "positions_angstrom": [[10.456, 0.297, 9.807], [2.773, 7.508, 6.173], [5.548, 6.995, 6.977], [3.584, 1.217, 7.918], [2.488, 1.082, 10.269], [3.217, 6.475, 8.683], [0.07, 4.241, 10.275], [3.361, 6.034, 12.618], [4.756, 10.27, 10.072], [6.223, 9.613, 10.479], [8.168, 2.458, 9.442], [2.497, 7.604, 7.772], [0.912, 1.453, 10.408], [8.548, 8.969, 6.015], [0.393, 4.509, 6.751], [6.724, 9.594, 12.096], [6.854, 7.806, 7.489], [10.115, 5.268, 9.114], [3.934, 1.064, 9.513], [6.073, 8.043, 10.214], [9.142, 8.653, 8.585], [6.147, 5.694, 6.215], [2.276, 0.732, 5.785], [8.913, 0.657, 7.552], [0.624, 2.873, 9.629], [10.33, 0.14, 5.408], [0.113, 9.638, 12.619], [8.212, 4.478, 7.459], [10.401, 8.304, 11.8], [4.796, 1.503, 5.635], [6.67, 4.305, 10.502], [2.027, 4.667, 6.705], [2.886, 6.885, 10.268], [4.104, 9.082, 15.24], [4.899, 2.284, 9.97], [0.05, 9.358, 9.006], [5.297, 3.8, 9.65], [0.505, 1.78, 11.939], [6.295, 7.024, 12.909], [8.829, 7.844, 12.103], [6.69, 4.342, 6.916], [7.545, 0.778, 5.292], [4.416, 7.71, 6.021], [2.776, 3.269, 6.295], [7.387, 8.251, 12.82], [5.593, 3.934, 8.058], [2.401, 5.958, 5.737], [9.656, 5.201, 7.567], [9.346, 6.672, 6.956], [1.5, 5.442, 14.324], [8.824, 0.057, 6.02], [3.067, 5.33, 14.178], [2.082, 6.249, 11.58], [0.424, 8.368, 10.238], [1.202, 10.078, 6.113], [2.55, 5.073, 8.193], [4.798, 6.534, 8.337], [1.215, 4.892, 11.253], [8.297, 3.425, 14.137], [6.364, 1.635, 6.048], [4.234, 4.808, 10.224], [6.475, 1.238, 7.631], [7.851, 3.179, 10.887], [3.366, 1.736, 6.402], [7.773, 1.135, 8.614], [0.888, 9.844, 7.703], [4.728, 0.038, 15.373], [8.456, 7.984, 7.281], [6.737, 3.186, 5.804], [0.974, 7.176, 12.299], [7.349, 10.472, 9.675], [1.851, 8.677, 5.519], [3.369, 0.787, 18.488], [4.866, 2.316, 23.283], [4.708, 1.052, 14.045], [8.589, 3.489, 19.587], [3.309, 6.389, 17.66], [3.115, 1.167, 23.707], [3.421, 10.16, 20.068], [1.566, 5.197, 17.935], [3.113, 10.233, 22.179], [6.619, 10.232, 22.178], [1.562, 0.105, 17.895], [4.866, 3.569, 21.701], [8.204, 4.504, 17.94], [6.618, 8.859, 23.648], [10.116, 8.858, 23.659], [8.377, 8.821, 21.696], [8.66, 7.179, 18.27], [3.114, 6.42, 23.708], [6.544, 7.427, 19.759], [4.866, 0.844, 21.892], [10.114, 4.978, 22.184], [8.366, 6.096, 21.888], [6.617, 1.167, 23.706], [3.404, 7.445, 19.259], [6.726, 6.058, 18.242], [4.866, 7.566, 23.28], [2.888, 1.994, 14.595], [1.358, 8.82, 21.696], [8.368, 3.571, 21.699], [4.889, 4.944, 18.057], [10.182, 0.404, 16.195], [8.189, 9.875, 17.636], [1.365, 0.847, 21.89], [3.112, 4.98, 22.186], [4.864, 6.094, 21.893], [1.386, 3.986, 19.508], [6.672, 4.535, 19.97], [6.617, 3.608, 23.654], [2.864, 2.613, 19.093], [8.368, 0.847, 21.887], [3.579, 3.784, 14.096], [1.892, 7.533, 16.854], [1.365, 3.569, 21.704], [3.112, 8.859, 23.647], [6.616, 6.418, 23.706], [8.368, 2.314, 23.281], [6.616, 4.98, 22.183], [6.611, 0.882, 17.754], [4.867, 8.819, 21.696], [5.281, 1.968, 18.769], [3.132, 4.867, 20.134], [10.081, 0.684, 18.267], [7.487, 8.447, 14.467], [9.847, 9.96, 19.828], [10.074, 4.804, 20.075], [8.367, 7.566, 23.279], [10.15, 8.296, 15.791], [10.112, 3.606, 23.657], [8.207, 8.722, 19.552], [4.886, 8.69, 19.513], [1.362, 7.567, 23.28], [4.937, 10.053, 17.95], [10.113, 6.415, 23.708], [10.116, 10.228, 22.181], [10.116, 1.163, 23.708], [1.363, 6.095, 21.892], [4.712, 3.698, 19.58], [8.191, 1.706, 18.744], [6.685, 10.029, 19.928], [0.087, 0.832, 13.64], [3.116, 3.609, 23.659], [1.365, 2.313, 23.286], [3.673, 1.073, 16.271], [3.889, 6.092, 15.342], [5.592, 7.37, 15.29], [10.34, 4.312, 13.811], [8.64, 0.432, 14.128], [6.863, 5.81, 16.116], [10.42, 6.517, 17.024], [7.927, 4.134, 15.963], [9.265, 4.0, 11.277], [7.319, 2.181, 11.969], [6.962, 1.698, 13.978], [5.312, 7.421, 17.436], [8.662, 9.589, 15.657], [1.888, 0.233, 14.319], [5.283, 6.408, 11.147], [6.941, 2.387, 16.273], [6.318, 0.032, 15.77], [0.022, 2.517, 18.972], [1.548, 9.418, 16.051], [0.933, 2.612, 14.434], [9.701, 5.065, 15.676]]}, "structure_after_r2SCAN": {"cell_angstrom": [10.5, 10.5, 29.0], "elements": "O Si Si O O Si Si O O Si O O Si O O O O O Si O O O O O O O O O Si O O Si O O O Si Si O O O Si O O O Si O O Si O O Si Si Si O Si O O O O Si O O Si Si Si O Si Si O O O O Hf Hf O Hf Hf O O O Hf Hf O O O O O O O O O O Hf O O O Hf Hf Hf O O O O O O Hf O Hf O O O O O O O O O Hf Hf Hf O O O Hf O O O Hf O O Hf Hf Hf O O Hf O O Hf O O Hf O Hf O O Lu Lu O O Lu Sn O O Lu O Sn O Lu O O O Lu O O", "tags": "100010111110100100110000101010101110111100001000010111000110101000100110121112112212122212122221121221112221121211222221211111121211212222111122111111111111111111111", "positions_angstrom": [[10.472, 0.292, 9.832], [2.773, 7.508, 6.173], [5.548, 6.995, 6.977], [3.584, 1.217, 7.918], [2.528, 1.056, 10.266], [3.217, 6.475, 8.683], [0.133, 4.219, 10.218], [3.535, 5.986, 12.52], [4.803, 10.257, 10.075], [6.276, 9.605, 10.472], [8.18, 2.473, 9.405], [2.497, 7.604, 7.772], [0.956, 1.448, 10.419], [8.548, 8.969, 6.015], [0.393, 4.509, 6.751], [6.893, 9.523, 12.062], [6.854, 7.806, 7.489], [10.115, 5.268, 9.114], [3.965, 1.04, 9.51], [6.138, 8.059, 10.135], [9.142, 8.653, 8.585], [6.147, 5.694, 6.215], [2.276, 0.732, 5.785], [8.913, 0.657, 7.552], [0.673, 2.849, 9.572], [10.33, 0.14, 5.408], [0.518, 9.69, 12.378], [8.212, 4.478, 7.459], [10.663, 8.332, 11.687], [4.796, 1.503, 5.635], [6.707, 4.365, 10.402], [2.027, 4.667, 6.705], [2.94, 6.882, 10.245], [4.496, 8.786, 14.886], [4.947, 2.251, 9.958], [0.05, 9.358, 9.006], [5.302, 3.775, 9.639], [0.636, 1.901, 11.942], [6.575, 6.909, 12.658], [9.081, 7.891, 11.866], [6.69, 4.342, 6.916], [7.545, 0.778, 5.292], [4.416, 7.71, 6.021], [2.776, 3.269, 6.295], [7.662, 8.141, 12.634], [5.593, 3.934, 8.058], [2.401, 5.958, 5.737], [9.656, 5.201, 7.567], [9.346, 6.672, 6.956], [1.871, 5.236, 14.331], [8.824, 0.057, 6.02], [3.426, 5.092, 13.992], [2.215, 6.202, 11.555], [0.6, 8.317, 10.101], [1.202, 10.078, 6.113], [2.55, 5.073, 8.193], [4.798, 6.534, 8.337], [1.296, 4.849, 11.228], [9.282, 2.549, 14.003], [6.364, 1.635, 6.048], [4.221, 4.755, 10.204], [6.475, 1.238, 7.631], [7.886, 3.249, 10.82], [3.366, 1.736, 6.402], [7.773, 1.135, 8.614], [0.888, 9.844, 7.703], [5.167, -0.261, 14.984], [8.456, 7.984, 7.281], [6.737, 3.186, 5.804], [1.141, 7.151, 12.261], [7.387, 10.496, 9.692], [1.851, 8.677, 5.519], [3.949, 0.457, 18.059], [5.538, 2.023, 22.77], [5.147, 0.721, 13.643], [9.247, 3.157, 19.083], [3.864, 5.995, 17.437], [3.787, 0.875, 23.194], [4.046, 9.825, 19.603], [2.145, 4.78, 17.408], [3.785, 9.94, 21.667], [7.29, 9.939, 21.665], [2.147, -0.218, 17.414], [5.538, 3.276, 21.189], [8.91, 4.164, 17.406], [7.29, 8.566, 23.135], [10.788, 8.565, 23.147], [9.049, 8.528, 21.184], [9.27, 6.859, 17.684], [3.786, 6.127, 23.196], [7.235, 7.09, 19.32], [5.538, 0.551, 21.38], [10.785, 4.685, 21.671], [9.037, 5.804, 21.376], [7.289, 0.874, 23.194], [4.004, 7.151, 18.952], [7.397, 5.712, 17.794], [5.537, 7.274, 22.767], [3.394, 1.754, 14.249], [2.03, 8.528, 21.184], [9.04, 3.278, 21.187], [5.526, 4.616, 17.605], [10.711, 0.081, 15.719], [8.787, 9.507, 17.175], [2.037, 0.555, 21.378], [3.784, 4.687, 21.674], [5.536, 5.801, 21.381], [2.011, 3.635, 19.038], [7.351, 4.222, 19.447], [7.289, 3.316, 23.142], [3.508, 2.287, 18.683], [9.04, 0.554, 21.375], [3.924, 3.595, 13.624], [2.525, 7.218, 16.556], [2.036, 3.276, 21.191], [3.783, 8.567, 23.135], [7.287, 6.126, 23.194], [9.04, 2.021, 22.769], [7.287, 4.688, 21.671], [7.176, 0.496, 17.331], [5.539, 8.526, 21.184], [5.889, 1.62, 18.315], [3.764, 4.601, 19.568], [10.694, 0.358, 17.806], [7.914, 8.053, 14.268], [10.48, 9.649, 19.34], [10.716, 4.493, 19.565], [9.039, 7.274, 22.767], [10.872, 7.941, 15.226], [10.783, 3.313, 23.145], [8.861, 8.359, 19.05], [5.531, 8.342, 19.036], [2.034, 7.274, 22.768], [5.488, 9.715, 17.493], [10.784, 6.122, 23.196], [10.788, 9.936, 21.669], [10.787, 0.87, 23.196], [2.035, 5.802, 21.38], [5.351, 3.359, 19.091], [8.818, 1.403, 18.178], [7.349, 9.719, 19.374], [0.411, 0.748, 13.677], [3.787, 3.316, 23.146], [2.037, 2.021, 22.773], [4.194, 0.804, 15.893], [4.368, 5.742, 15.115], [6.047, 7.026, 15.019], [10.912, 3.92, 13.402], [9.026, -0.121, 13.788], [7.301, 5.382, 15.673], [11.12, 6.08, 16.33], [8.445, 3.744, 15.484], [9.33, 3.996, 11.208], [7.294, 2.358, 11.955], [7.414, 1.207, 13.73], [5.911, 7.119, 17.13], [9.29, 9.08, 15.286], [2.359, 0.074, 13.937], [5.379, 6.368, 11.015], [7.346, 2.09, 15.814], [6.74, -0.296, 15.37], [0.657, 2.15, 18.578], [2.255, 9.058, 15.594], [1.506, 2.418, 14.422], [9.939, 4.917, 14.958]]}, "run_times": ["melt and quench of 2 cells with the learned potential PET-MAD, 64 runs (165 atoms): 3,863 to 7,156 s each on 4 vCPUs (AMD EPYC).", "r²SCAN relaxation, 128 runs (165 atoms): 141 to 1,082 s each on 16 vCPUs (AMD EPYC, Intel Xeon).", "HSE06 single point, 4 runs (165 atoms): 471 to 678 s each on 16 vCPUs (AMD EPYC)."]}